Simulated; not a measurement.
{"formula": "Cu3SeS", "space_group": "P6_3mc", "property": "band gap", "method": {"name": "HSE06, without phonons or spin–orbit coupling", "program": "dft", "known_error": "In our tests HSE06 closed several narrow gaps, of up to 0.3 eV, and an optical one of 0.75 eV. A zero can also be false where the real crystal has a lower symmetry."}, "notes": ["The calculation keeps the crystal's symmetry, so it could miss a gap that needs orbitals or charges to order, or atoms to pair."], "structure": {"cell": {"a": 3.84, "c": 13.228}, "sites": [["Cu", "2a", 0, 0, 0], ["Cu", "2b", "1/3", "2/3", 0.1253], ["Cu", "2b", "1/3", "2/3", 0.7864], ["Se", "2a", 0, 0, 0.2068], ["S", "2b", "1/3", "2/3", 0.9543]], "relaxed_in": "r²SCAN", "starting_structure": "a calculated one from the Alexandria database"}, "values": {"band_gap_eV": 0.0}, "ground_state": {"method": "r²SCAN", "program": "dft", "energy_above_hull_meV_per_atom": 51, "band_gap_eV": 0.0, "magnetic_order": "none"}, "run_times": {"this_property": ["HSE06 single point with band energies (10 atoms, 98 k-points, bands at 4 k-points): 51 s on 16 vCPUs (AMD EPYC).", "HSE06 single point (10 atoms, 98 k-points): 14 s on 16 vCPUs (AMD EPYC).", "Together these used 17 vCPU-minutes."]}}